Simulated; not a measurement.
{"material": "amorphous La₆₆Si₂₅Sr₉ oxynitride with 21% N", "family": "amorphous high-κ oxides", "design": {"base": "La", "second": "Sr", "second_percent": 9, "third": "Si", "third_percent": 25, "fourth": null, "fourth_percent": 0, "nitrogen": 21}, "nominal_atomic_percent": {"La": 27.16, "N": 12.36, "O": 46.49, "Si": 10.29, "Sr": 3.7}, "method": "One cell of this glass, which learned potentials quenched from the melt and DFT then relaxed. One cell's values scatter about the glass's. Springs kept the hot anions from pairing. So fast a quench leaves more disorder than a real glass has, and the composition may really crystallise or unmix. VASP then calculated the cells in r²SCAN+rVV10 at one k-point, without spin. A cell counts as relaxed if no force is over 0.15 eV/Å. A learned potential proposes how the ions follow a strain or a field, and directions in which it slides are pinned. That can leave one cell's modulus a fifth too high. The moduli are Voigt's averages, an upper bound. Neighbours are counted within 1.32 times the cation's usual distance to its three nearest anions, and their means are over the cations. The mean bond length averages each kind of bond's median. The formation energy is from the elements' crystals and molecules, whose runs had their own cutoff and k-meshes, with no correction. The electrons' responses are plain r²SCAN's. The spectrum is of independent electrons on a finer mesh, with the empty bands raised by HSE06's shift. Tauc's line is fitted where α is 30,000 to 200,000 per cm, and no gap is given where it ends well below the cells' lowest transitions. The index is at 633 nm, from ε∞ in a finite field, with that spectrum's dispersion.", "check_against_measurements": {"summary": "Against measurements on dense films and bulk glasses of oxides and oxynitrides, this method's mean error, and its root-mean-square error in a change, were: density 1% low and 5% (45 cases); Young's modulus 18% low and 21% (29 cases); index 1% high and 3% (34 cases); dielectric constant κ 3% low and 37% (76 cases); Tauc gap 13% low and 23% (31 cases, and 1 with no value). Over amorphous materials of all sorts, they were 1% high and 2% for 50 bond lengths, and 1% high and 13% for 53 coordination numbers. No formation energy or thermal conductivity was compared.", "properties": {"density": {"bar": "met", "least_change_taken_as_resolved": "12%"}, "Young's modulus": {"bar": "missed, with an error in a change of 21% (23% among films), against a bar of 11% and 64% for predicting no change", "least_change_taken_as_resolved": "26%"}, "refractive index": {"bar": "missed, with an error in a change of 4.1% among films, against a bar of 3.5% and 19% for predicting no change", "least_change_taken_as_resolved": "7%"}, "dielectric constant κ": {"bar": "missed, with an error in a change of 37% (45% among films), against a bar of 15% and 90% for predicting no change", "least_change_taken_as_resolved": "57%"}, "Tauc gap": {"bar": "missed, with an error in a change of 23%, against a bar of 9% and 39% for predicting no change", "least_change_taken_as_resolved": "26%"}, "mean bond length": {"bar": "missed, with an error in a change of 2.7% among films, against a bar of 2% and 22% for predicting no change", "least_change_taken_as_resolved": "4%"}, "mean coordination number": {"bar": "missed, with an error in a change of 13% (15% among films), against a bar of 10% and 69% for predicting no change", "least_change_taken_as_resolved": "17%"}}}, "known_limit": "In the comparison with measurements, five of nine films with much La or Zr had a calculated κ of 1.6 to 1.8 times the measured one, though two of LaLuO₃ had a third too little. So a rise in κ that comes from adding either may not be real.", "atoms_in_the_cell": {"La": 26, "N": 12, "O": 45, "Si": 10, "Sr": 4}, "density_g_per_cm3": 5.339, "youngs_modulus_gpa": 67.004, "mean_coordination": 5.625, "mean_bond_length_angstrom": 2.344, "formation_energy_ev_per_atom": -3.055, "static_dielectric_constant": 19.055, "refractive_index": 2.061, "tauc_gap_ev": 3.657, "bulk_modulus_gpa": 72.786, "shear_modulus_gpa": 24.879, "electronic_dielectric_constant": 4.067, "hse06_gap_between_levels_at_gamma_ev": 2.968, "failures": [], "structure_from_the_learned_potential": {"cubic_cell_side_angstrom": 11.722, "positions_angstrom": {"La": [[4.152, 3.126, 9.446], [10.389, 6.218, 0.96], [11.116, 8.096, 6.977], [8.9, 4.929, 3.952], [0.227, 2.986, 3.427], [6.623, 1.603, 7.486], [2.247, 11.154, 10.418], [9.088, 1.4, 2.193], [11.58, 10.688, 1.534], [2.955, 7.86, 5.423], [6.195, 6.959, 3.082], [9.319, 8.826, 3.615], [3.714, 1.735, 5.292], [8.146, 6.769, 9.276], [10.04, 0.532, 9.896], [11.524, 0.044, 5.429], [3.15, 4.979, 2.858], [5.141, 9.179, 9.083], [5.232, 6.117, 11.206], [8.402, 10.523, 7.151], [1.807, 6.664, 10.277], [5.245, 5.361, 6.775], [9.977, 3.17, 7.032], [7.72, 3.391, 10.78], [3.719, 8.931, 1.295], [1.409, 4.608, 6.829]], "N": [[0.587, 5.918, 3.025], [0.886, 0.394, 3.453], [11.131, 4.481, 5.163], [2.291, 11.2, 1.099], [6.556, 4.883, 9.345], [11.052, 5.178, 8.228], [5.804, 9.076, 2.288], [11.247, 8.431, 2.307], [2.235, 0.453, 6.943], [9.039, 1.035, 7.605], [6.088, 1.761, 9.989], [6.556, 11.082, 8.581]], "O": [[10.17, 9.877, 5.611], [6.785, 4.122, 3.414], [9.921, 9.863, 8.873], [7.166, 8.963, 5.272], [4.37, 6.207, 4.579], [3.73, 0.534, 3.181], [9.695, 8.257, 11.037], [10.001, 3.965, 2.162], [5.848, 0.835, 5.534], [9.21, 10.787, 2.276], [7.937, 0.006, 10.965], [3.318, 4.964, 10.606], [6.126, 7.635, 7.398], [6.775, 4.803, 0.815], [0.222, 2.102, 6.835], [6.999, 2.294, 1.382], [1.366, 7.196, 0.787], [10.693, 1.16, 0.523], [9.398, 5.308, 10.606], [2.374, 3.636, 4.72], [4.408, 6.543, 1.667], [10.171, 3.044, 9.674], [0.657, 0.851, 9.232], [3.684, 8.082, 10.752], [4.704, 3.496, 1.874], [2.081, 2.889, 8.349], [10.09, 1.786, 4.327], [6.646, 7.935, 10.48], [2.98, 9.977, 8.457], [5.387, 10.892, 11.027], [2.258, 8.122, 3.131], [0.146, 4.851, 10.931], [8.671, 7.88, 7.163], [11.537, 10.296, 10.855], [3.07, 1.498, 10.692], [0.93, 6.721, 5.669], [3.76, 10.075, 5.929], [1.251, 9.649, 6.459], [10.286, 6.972, 4.805], [8.598, 6.77, 2.476], [3.177, 6.196, 7.34], [4.757, 3.139, 7.02], [7.269, 6.285, 5.463], [0.071, 8.104, 9.339], [2.063, 2.207, 1.869]], "Si": [[6.479, 0.102, 10.138], [11.601, 6.005, 4.587], [10.734, 9.082, 10.092], [6.311, 3.684, 1.933], [2.239, 0.607, 2.419], [10.704, 4.63, 9.777], [7.314, 7.693, 6.271], [0.93, 7.506, 2.363], [2.567, 10.512, 6.969], [1.334, 1.523, 7.907]], "Sr": [[5.489, 10.611, 4.254], [7.548, 9.59, 0.429], [0.968, 2.573, 11.392], [4.641, 1.212, 0.818]]}}, "structure_relaxed_by_dft": {"cubic_cell_side_angstrom": 11.686, "positions_angstrom": {"La": [[4.104, 3.097, 9.429], [10.345, 6.168, 0.963], [11.089, 8.062, 6.957], [8.859, 4.898, 3.94], [0.226, 2.97, 3.416], [6.556, 1.562, 7.464], [2.222, 11.083, 10.399], [9.052, 1.393, 2.178], [11.549, 10.657, 1.549], [2.949, 7.854, 5.436], [6.173, 6.958, 3.117], [9.291, 8.795, 3.605], [3.674, 1.717, 5.246], [8.142, 6.763, 9.26], [10.005, 0.537, 9.893], [11.512, 0.034, 5.433], [3.147, 4.971, 2.816], [5.107, 9.114, 9.044], [5.223, 6.069, 11.188], [8.368, 10.491, 7.147], [1.811, 6.641, 10.207], [5.203, 5.345, 6.795], [9.928, 3.162, 6.988], [7.719, 3.332, 10.681], [3.725, 8.91, 1.277], [1.428, 4.583, 6.799]], "N": [[0.619, 5.903, 3.006], [0.936, 0.426, 3.493], [11.12, 4.459, 5.138], [2.277, 11.156, 1.109], [6.54, 4.848, 9.264], [11.023, 5.199, 8.176], [5.803, 9.06, 2.275], [11.224, 8.418, 2.311], [2.285, 0.494, 6.974], [8.955, 1.067, 7.627], [6.027, 1.738, 9.985], [6.498, 11.025, 8.553]], "O": [[10.123, 9.863, 5.61], [6.68, 4.223, 3.34], [9.864, 9.829, 8.859], [7.148, 8.862, 5.212], [4.342, 6.2, 4.604], [3.766, 0.542, 3.142], [9.651, 8.198, 11.004], [9.977, 3.985, 2.139], [5.845, 0.888, 5.466], [9.183, 10.76, 2.283], [7.898, 0.007, 10.936], [3.305, 4.939, 10.575], [6.119, 7.611, 7.38], [6.847, 4.778, 0.725], [0.223, 2.085, 6.808], [6.976, 2.28, 1.414], [1.402, 7.206, 0.777], [10.675, 1.158, 0.54], [9.369, 5.261, 10.55], [2.387, 3.633, 4.701], [4.425, 6.531, 1.669], [10.221, 3.019, 9.649], [0.62, 0.777, 9.187], [3.667, 8.054, 10.703], [4.686, 3.556, 1.685], [1.958, 2.917, 8.44], [10.017, 1.804, 4.321], [6.619, 7.888, 10.46], [2.948, 9.919, 8.443], [5.352, 10.823, 11.002], [2.278, 8.115, 3.141], [0.161, 4.873, 10.889], [8.672, 7.836, 7.134], [11.473, 10.254, 10.859], [3.034, 1.458, 10.646], [0.934, 6.709, 5.648], [3.778, 10.065, 5.938], [1.239, 9.667, 6.436], [10.246, 6.93, 4.776], [8.564, 6.74, 2.477], [3.145, 6.215, 7.387], [4.658, 3.113, 7.008], [7.262, 6.182, 5.498], [0.067, 8.09, 9.305], [2.079, 2.217, 1.857]], "Si": [[6.433, 0.082, 10.114], [11.581, 5.984, 4.558], [10.685, 9.048, 10.073], [6.292, 3.71, 1.855], [2.253, 0.616, 2.412], [10.695, 4.625, 9.724], [7.312, 7.625, 6.254], [0.95, 7.497, 2.354], [2.568, 10.51, 6.967], [1.316, 1.522, 7.913]], "Sr": [[5.504, 10.587, 4.236], [7.531, 9.548, 0.435], [0.971, 2.586, 11.339], [4.642, 1.202, 0.794]]}}, "run_times": ["melt and quench on the learned potential PET-MAD-S 1.6 (with VASP's single points, to correct its pressure), 6 runs (97 to 102 atoms): 8,352 to 12,024 s each on 4 vCPUs (AMD EPYC).", "r²SCAN+rVV10 relaxation in VASP, 6 runs (97 to 102 atoms): 339 to 1,983 s each on 16 vCPUs (AMD EPYC, Intel Xeon).", "r²SCAN response to a field in VASP, 4 runs (97 to 102 atoms): 2,651 to 4,589 s each on 16 vCPUs (AMD EPYC, Intel Xeon).", "r²SCAN+rVV10 force constants in VASP, 4 runs (97 to 102 atoms): 1,047 to 1,506 s each on 16 vCPUs (AMD EPYC, Intel Xeon).", "r²SCAN+rVV10 elastic constants in VASP, 6 runs (97 to 102 atoms): 2,400 to 5,164 s each on 16 vCPUs (AMD EPYC, Intel Xeon).", "HSE06 levels in VASP, 4 runs (97 to 102 atoms): 399 to 513 s each on 16 vCPUs (AMD EPYC, Intel Xeon).", "r²SCAN optical spectrum in VASP, 4 runs (97 to 102 atoms): 1,086 to 2,018 s each on 16 vCPUs (AMD EPYC).", "r²SCAN response to a field in VASP (again, by damped steps, as the Born charges had missed their sum rule) (100 atoms): 3,193 s on 16 vCPUs (Intel Xeon)."]}